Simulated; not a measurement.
{"formula": "Y3Si", "space_group": "Pnma", "property": "surface energy and work function", "of": {"face": "(1 0 0)", "termination": "2 Y, with Si at 0.41 Å beneath it as cut"}, "method": {"name": "r²SCAN on a slab", "program": "dft", "known_error": "In our r²SCAN tests on four faces of Fe and Ni, work functions were 0.25 to 1.0 eV too low, and Fe's mean surface energy matched measurement; other magnets' are untested."}, "notes": ["The slab was started in the crystal's magnetic order, and no other was tried at the face.", "The surface stress is rough: in our test on one face of a metal, it went from 0.8 to 1.9 N/m with the mesh and the thickness.", "The cut breaks 20.5 Y–Y (3.53 to 3.73 Å) and 10.2 Y–Si (2.92 to 2.95 Å) bonds per nm², for the two new faces together.", "The slab is bare and stoichiometric. A learned potential (PET-OMat) chose its cut and starting positions, from which r²SCAN relaxed it. A reconstruction may have been missed, and no other thickness was tried.", "The remaining notes are on the crystal's structure and ground state.", "r²SCAN can give a metal moments that are too large, or that the real one lacks, and can choose the wrong order."], "caution": "Some of these results are doubtful; see the notes after them.", "structure": {"cell": {"a": 7.669, "b": 9.226, "c": 6.348}, "sites": [["Y", "4c", 0.0331, 0.25, 0.1347], ["Y", "8d", 0.1769, 0.0578, 0.6516], ["Si", "4c", 0.376, 0.25, 0.9346]], "relaxed_in": "r²SCAN", "starting_structure": "a calculated one from the Open Quantum Materials Database", "slab": {"atoms": 32, "thickness_A": 15.3, "surface_cell": {"a": 6.35, "b": 9.23, "gamma": 90.0}}}, "values": {"surface_energy_J_per_m2": 1.32, "work_function_eV": 3.11, "tensile_surface_stress_averaged_over_directions_N_per_m": 1.5, "outer_atoms_move_out_from_slab_middle_A": {"Y": -0.51}}, "ground_state": {"method": "r²SCAN", "program": "dft", "energy_above_hull_meV_per_atom": 24, "magnetic_order": "ferromagnetic", "kind_of_order_is_decided_in_this_method": false}, "notes_on_the_results": {"notes": ["Relaxing forms new Si–Si bonds of 2.60 Å.", "It moves Si atoms by up to 2.6 Å, so the values are of a face that has rearranged, and may no longer end as it was cut.", "The remaining notes are on the crystal's structure and ground state.", "The magnetic order is undecided, since the lowest states are too close to rank with confidence."]}, "run_times": {"this_property": ["The learned potential PET-OMat, first guess at the structure, which DFT may not use (16 atoms): 9 s on 4 vCPUs (AMD EPYC).", "The learned potential PET-OMat, screening and relaxations of candidate slabs, 3 runs (at most 96 atoms): from 55 s (1 face) to 4.2 min (13 faces) on 16 vCPUs, summing to 6.4 min.", "r²SCAN relaxation in a fixed cell (32 atoms, 30 k-points, spin-polarised, cell with vacuum, 4 steps): 9 s on one H100 GPU.", "r²SCAN relaxation in a fixed cell, 3 runs (32 atoms, spin-polarised, cell with vacuum): from 2.7 min (20 k-points, 6 steps) to 7.3 min (24 k-points, 6 steps) on 16 vCPUs, summing to 15 min.", "r²SCAN single point, 5 runs (spin-polarised): from 1.9 min (16 atoms, 528 k-points) to 8.8 min (32 atoms, 54 k-points, cell with vacuum) on 16 vCPUs (Intel Xeon), summing to 28 min.", "r²SCAN single point, 2 runs (16 atoms, spin-polarised): 2.4 min (486 k-points) and 8.1 min (576 k-points) on 4 vCPUs.", "Together these used 14 vCPU-hours and 9 s of an H100.", "These runs were for 4 cuts of its faces together."]}}